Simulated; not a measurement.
{"formula": "BiSeI", "space_group": "Pnma", "property": "relaxed structure and ground state", "method": {"name": "LAK", "program": "VASP 6.6.1", "in_general": "The crystal is relaxed with density functional theory in VASP, a plane-wave PAW code, using LAK, a meta-GGA functional, with spin. DFT starts from a learned potential's guess (PET-MAD or PET-OMat) where that lies near the starting structure, and from the starting structure too where the guess goes far. A few collinear magnetic orders are tried wherever a moment survives, and the relaxation keeps the starting symmetry unless such an order lowers it. All this is at 0 K, for perfectly ordered crystals, without zero-point energy, spin–orbit coupling, a Hubbard U or long-range dispersion forces. VASP gives the energies, forces and stresses, and our own optimiser moves the atoms and the cell, with the stress corrected for the finite cutoff.", "caveats": ["Spin–orbit coupling, which is left out, may narrow this gap. In our tests on 266 insulators with bismuth, pooled over methods from PBE and r²SCAN to hybrids and G₀W₀, it took 0.45 eV off the gap in the median, and up to 1.7."]}, "structure": {"cell": {"a": 9.202, "b": 4.362, "c": 11.132}, "sites": [["Bi", "4c", 0.1129, 0.25, 0.128], ["Se", "4c", 0.3338, 0.25, 0.4588], ["I", "4c", 0.0147, 0.25, 0.677]], "relaxed_in": "LAK", "starting_structure": "a measured one from the Crystallography Open Database", "before_relaxation": {"space_group": "Pnma", "cell": {"a": 8.697, "b": 4.221, "c": 10.574}, "sites": [["Bi", "4c", 0.1285, 0.25, 0.1275], ["Se", "4c", 0.3306, 0.25, 0.4485], ["I", "4c", 0.0149, 0.25, 0.6718]]}}, "values": {"volume_Å3_per_atom": 37.24, "density_g_per_cm3": 6.17, "formation_energy_eV_per_atom": -0.413, "band_gap_eV": 1.97, "least_direct_gap_eV": 1.99, "magnetic_order": "none"}, "measured": ["Measured at an unlisted temperature: a = 8.697 Å, b = 4.221 Å and c = 10.574 Å (Braun and DiSalvo, Acta Crystallographica C, 2000; COD 2010577). The relaxed volume is 15.1% larger. In the measured cell, the relaxed fractional coordinates put every atom within 0.14 Å of its measured place."], "notes_on_the_results": {"notes": ["Relaxed BiSeI: space group Pnma, 12 atoms in the primitive cell, 37.24 Å³ per atom, 6.17 g/cm³", "Neighbours: Bi has 3 Se (1 at 2.74 and 2 at 2.92 Å) and 2 I at 3.29 Å. Se has 3 Bi (1 at 2.74 and 2 at 2.92 Å). I has 2 Bi at 3.29 Å (83° apart).", "The strongest bonds, judged by their lengths, form chains, and the shortest contact between those is Se–I at 3.81 Å.", "Formation energy: −0.413 eV per atom, from rhombohedral Bi (space group R-3m), trigonal Se (space group P3_121) and solid I₂ (space group Cmce).", "Magnetism: no moments survive from a start with parallel spins.", "Band gap (LAK): 1.97 eV, indirect, from a point near k = (0.01, 0, 0.42) to a point near k = (0.39, 0, 0.43). At their nearest, the two edges' k-points lie 0.26 Å⁻¹ apart. The least direct gap is 1.99 eV, at a point near k = (0.29, 0, 0.38). Spin–orbit coupling, which is left out, may narrow this gap. In our tests on 266 insulators with bismuth, pooled over methods from PBE and r²SCAN to hybrids and G₀W₀, it took 0.45 eV off the gap in the median, and up to 1.7. Here k is in the reciprocal axes of the conventional cell."]}, "run_times": {"this_calculation": ["VASP, LAK single point (12 atoms, 12 k-points, spin-polarised, light settings): 4.3 min on 4 vCPUs (Intel Xeon).", "The learned potential PET-OMat, finite-difference Hessian to precondition DFT's relaxation, 2 runs (12 atoms): 8 to 9 s each on 4 vCPUs (AMD EPYC).", "VASP, LAK relaxation (12 atoms, 12 k-points, 5 steps): 11 min on 4 vCPUs (Intel Xeon).", "VASP, LAK relaxation (12 atoms, 60 k-points, 3 steps): 4.6 min on 16 vCPUs (Intel Xeon).", "VASP, LAK single point with band energies (12 atoms, 24 k-points, bands at 138 k-points): 13 min on 16 vCPUs (AMD EPYC).", "Together these used 5.7 vCPU-hours."]}}